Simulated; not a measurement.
{"material": "amorphous Sm₀.₉Al₀.₁O₁.₀₉N₀.₂₇ on GaAs", "family": "amorphous insulators on silicon, germanium and other cubic channels", "design": {"channel": "GaAs", "host": "Sm", "guest": "Al", "share": 0.1, "nitrogen": 0.2}, "what": "one periodic stack of amorphous Sm₀.₉Al₀.₁O₁.₀₉N₀.₂₇ and GaAs(001), with two interfaces", "formula": "Al5Ga48Sm48As40N17O66", "method": "A stack is periodic, with two abrupt interfaces on GaAs(001), and has no native oxide, interlayer, hydrogen or fixed charge. Both of the channel's faces end in Ga. The insulator has just enough extra anions to take the electrons of the faces' cut bonds. The insulator was melted and quenched between the faces by the learned potential PET-MAD, with every mass set to 25 u, under restraints that keep the channel whole, its back bonds free of anions, the anions apart and the film unpolarised. Then r²SCAN relaxed it for up to about eight steps at one k-point, with the channel's inner planes held, and lined up the two sides by the potentials at their atoms. The insulator's edges are medians over 6 cells of the glass alone, which PET-MAD quenched and r²SCAN relaxed. They are from PBE0 with 1/ε∞ of exact exchange, in one snapshot of PET-MAD's zero-point and 300 K vibrations. The channel's edges are HSE06's at r²SCAN's lattice, with the valence edge raised as spin–orbit coupling raises r²SCAN's. The code is our DFT code, but for the channel's lattice and spin–orbit shift and the glass's ε∞, which are VASP's.", "check_against_measurements": {"summary": "This method failed its check, against internal photoemission from one group on 12 channels and photoemission from seven groups on silicon. Between channels, a change in the insulator's conduction edge over the channel's valence edge was 0.68 eV off (root mean square), where 0.5 was allowed and predicting no change gives 0.70. A change of insulator was 0.69 eV off for electrons, against 0.64, and 0.87 for holes, against 0.92. Without silica, both were about twice as far off as predicting no change. Against internal photoemission, the conduction edges of insulators other than silica lay 0.5 eV too low on silicon, on average, and 0.5 eV too high on germanium. Barriers for holes were 0.7 eV too high on average, and Al₂O₃'s and HfO₂'s on silicon 0.9 to 2.3 eV too high. Nine of the alloy channels weren't compared, SiGe among them. The channel's gap, which the barrier for electrons subtracts, is unchecked, as are the density, the permittivity and the bonds.", "properties": {}}, "known_limit": "Where our DFT code holds a lanthanide's 4f shell in the core, it uses pslibrary's PAW files with an added f projector. That projector was set by agreement with VASP, so a repeat in VASP isn't wholly independent.", "caveats": ["The potential feels no long-range field, and it sets where the ions near the interface end up, and so the interface's dipole. Melting eight pairs again in r²SCAN moved their mean barriers by up to 0.7 eV, and the standard errors leave that out.", "A stack has a gap if r²SCAN gives it over 0.3 eV at its one k-point. The others are averaged in, and the mean is unsound if they are the majority.", "The learned potential treated Sm as Y. DFT has Sm with its 4f shell in the core, so the edges leave out any 4f levels.", "By our own rule, a cell is partly crystallised if its cations' strongest Bragg peak is over half a perfect crystal's. Glassy ones have 0.15 to 0.4 of it, and some lie between.", "The hybrid's gaps of these glasses can miss those of real films by about 2 eV either way. Silica's is 9.9 eV against a measured 8.9 (Afanas'ev and Stesmans, 2000)."], "this_stack": {"electron_barrier_ev": 1.48, "hole_barrier_ev": 1.031, "r2scan_gap_at_one_k_point_ev": 1.61}, "mean_of_all_stacks": {"electron_barrier_ev": 1.511, "hole_barrier_ev": 1.001, "percent_with_a_gap": 90.0}, "partly_crystallised": false, "strongest_bragg_peak_of_the_cations": 0.208, "mean_atom_of_the_channel_faces": {"bonds_to_insulator_anions": 1.75, "bonds_to_insulator_cations": 0.062, "bonds_along_the_face": 0.0, "share_with_under_four_bonds": 0.312}, "largest_force_left_ev_angstrom": 0.57, "quench_ps": 13.8, "structure_from_learned_potential": {"lattice_angstrom": [[11.336, 0.0, 0.0], [0.0, 11.336, 0.0], [0.0, 0.0, 32.566]], "sites_fractional": [["Ga", 0.9912, 0.0381, 0.4475], ["Ga", 0.2395, 0.218, 0.4384], ["Ga", 0.9858, 0.4733, 0.4293], ["Ga", 0.3043, 0.8045, 0.4245], ["Ga", 0.5062, 0.9921, 0.4305], ["Ga", 0.7075, 0.2438, 0.4404], ["Ga", 0.5073, 0.5207, 0.4357], ["Ga", 0.7882, 0.7863, 0.4338], ["As", 0.1316, 0.3634, 0.3932], ["As", 0.3801, 0.1249, 0.3905], ["As", 0.1225, 0.8891, 0.3969], ["As", 0.3748, 0.6288, 0.3905], ["As", 0.6174, 0.3831, 0.3923], ["As", 0.8676, 0.14, 0.3954], ["As", 0.6368, 0.8723, 0.389], ["As", 0.8859, 0.6311, 0.3924], ["Ga", 0.9966, 0.2499, 0.3484], ["Ga", 0.2493, 0.0001, 0.3488], ["Ga", 0.0134, 0.7579, 0.349], ["Ga", 0.2481, 0.4996, 0.3479], ["Ga", 0.4993, 0.2526, 0.3473], ["Ga", 0.7569, 0.0074, 0.3484], ["Ga", 0.5041, 0.751, 0.3465], ["Ga", 0.7522, 0.5036, 0.3486], ["As", 0.125, 0.125, 0.3046], ["As", 0.375, 0.375, 0.3046], ["As", 0.125, 0.625, 0.3046], ["As", 0.375, 0.875, 0.3046], ["As", 0.625, 0.125, 0.3046], ["As", 0.875, 0.375, 0.3046], ["As", 0.625, 0.625, 0.3046], ["As", 0.875, 0.875, 0.3046], ["Ga", 0.0, 0.0, 0.2611], ["Ga", 0.25, 0.25, 0.2611], ["Ga", 0.0, 0.5, 0.2611], ["Ga", 0.25, 0.75, 0.2611], ["Ga", 0.5, 0.0, 0.2611], ["Ga", 0.75, 0.25, 0.2611], ["Ga", 0.5, 0.5, 0.2611], ["Ga", 0.75, 0.75, 0.2611], ["As", 0.125, 0.375, 0.2176], ["As", 0.375, 0.125, 0.2176], ["As", 0.125, 0.875, 0.2176], ["As", 0.375, 0.625, 0.2176], ["As", 0.625, 0.375, 0.2176], ["As", 0.875, 0.125, 0.2176], ["As", 0.625, 0.875, 0.2176], ["As", 0.875, 0.625, 0.2176], ["Ga", 0.0, 0.25, 0.1741], ["Ga", 0.25, 0.0, 0.1741], ["Ga", 0.0, 0.75, 0.1741], ["Ga", 0.25, 0.5, 0.1741], ["Ga", 0.5, 0.25, 0.1741], ["Ga", 0.75, 0.0, 0.1741], ["Ga", 0.5, 0.75, 0.1741], ["Ga", 0.75, 0.5, 0.1741], ["As", 0.125, 0.125, 0.1305], ["As", 0.375, 0.375, 0.1305], ["As", 0.125, 0.625, 0.1305], ["As", 0.375, 0.875, 0.1305], ["As", 0.625, 0.125, 0.1305], ["As", 0.875, 0.375, 0.1305], ["As", 0.625, 0.625, 0.1305], ["As", 0.875, 0.875, 0.1305], ["Ga", 0.9997, 0.0022, 0.0857], ["Ga", 0.2499, 0.2485, 0.085], ["Ga", 0.0017, 0.5014, 0.0877], ["Ga", 0.2568, 0.7489, 0.0859], ["Ga", 0.4977, 0.0036, 0.0844], ["Ga", 0.7508, 0.2504, 0.0877], ["Ga", 0.5004, 0.5029, 0.0865], ["Ga", 0.743, 0.7613, 0.0857], ["As", 0.1289, 0.3801, 0.0431], ["As", 0.3739, 0.1259, 0.0367], ["As", 0.1408, 0.8849, 0.0417], ["As", 0.3957, 0.6357, 0.0397], ["As", 0.6323, 0.3809, 0.0428], ["As", 0.8765, 0.1399, 0.0408], ["As", 0.6326, 0.8986, 0.0389], ["As", 0.8808, 0.6402, 0.045], ["Ga", 0.9832, 0.293, 0.9955], ["Ga", 0.2981, 0.9779, 0.9842], ["Ga", 0.0385, 0.7288, 0.003], ["Ga", 0.2307, 0.5384, 0.0076], ["Ga", 0.5025, 0.2581, 0.9966], ["Ga", 0.729, 0.0515, 0.9888], ["Ga", 0.5141, 0.7923, 0.9891], ["Ga", 0.8053, 0.4744, 0.0087], ["Sm", 0.7609, 0.7627, 0.5894], ["Sm", 0.1462, 0.2024, 0.9028], ["Al", 0.2583, 0.3876, 0.808], ["O", 0.1752, 0.5152, 0.7917], ["Sm", 0.2653, 0.7539, 0.7243], ["O", 0.58, 0.6785, 0.5647], ["O", 0.2357, 0.3772, 0.6064], ["O", 0.1039, 0.6661, 0.8805], ["O", 0.3723, 0.5244, 0.7249], ["O", 0.4233, 0.5934, 0.9143], ["N", 0.8114, 0.8548, 0.8681], ["O", 0.8794, 0.9056, 0.4572], ["O", 0.6728, 0.0404, 0.7105], ["Sm", 0.0018, 0.0081, 0.9726], ["Sm", 0.5406, 0.5195, 0.6836], ["Al", 0.3293, 0.3684, 0.7242], ["Sm", 0.5398, 0.8978, 0.7014], ["O", 0.6027, 0.6413, 0.7283], ["O", 0.7364, 0.7218, 0.4827], ["O", 0.9921, 0.1486, 0.8721], ["Sm", 0.3256, 0.0716, 0.7684], ["N", 0.3817, 0.8537, 0.9602], ["Sm", 0.775, 0.7124, 0.7482], ["N", 0.3789, 0.7607, 0.7781], ["Sm", 0.0169, 0.2051, 0.808], ["O", 0.2026, 0.934, 0.7238], ["O", 0.145, 0.0794, 0.7892], ["O", 0.4176, 0.0945, 0.5342], ["Sm", 0.2126, 0.5142, 0.6584], ["O", 0.6094, 0.4779, 0.6152], ["O", 0.0981, 0.6134, 0.6174], ["O", 0.4216, 0.0498, 0.7076], ["O", 0.9596, 0.7977, 0.5535], ["O", 0.613, 0.0947, 0.46], ["Sm", 0.4752, 0.7707, 0.8993], ["Sm", 0.8382, 0.0044, 0.6818], ["Sm", 0.9424, 0.7312, 0.8452], ["N", 0.1596, 0.0976, 0.467], ["O", 0.1414, 0.1244, 0.6338], ["Sm", 0.828, 0.0468, 0.8744], ["O", 0.8701, 0.8886, 0.6286], ["Sm", 0.0385, 0.2375, 0.6749], ["Sm", 0.1936, 0.7906, 0.9271], ["O", 0.992, 0.4043, 0.6448], ["O", 0.1697, 0.2983, 0.8393], ["N", 0.1394, 0.6267, 0.9723], ["O", 0.6416, 0.4418, 0.898], ["O", 0.8767, 0.051, 0.7981], ["Sm", 0.5511, 0.7573, 0.5037], ["N", 0.1302, 0.5749, 0.5303], ["N", 0.8994, 0.414, 0.9692], ["O", 0.8185, 0.6547, 0.6399], ["O", 0.8998, 0.8404, 0.7164], ["Sm", 0.7002, 0.5831, 0.8553], ["Sm", 0.008, 0.9939, 0.599], ["O", 0.9962, 0.814, 0.9543], ["N", 0.4903, 0.5667, 0.4884], ["O", 0.6368, 0.9032, 0.54], ["O", 0.177, 0.3719, 0.7063], ["O", 0.8614, 0.6163, 0.8959], ["O", 0.869, 0.5579, 0.7221], ["O", 0.1813, 0.9963, 0.9414], ["O", 0.1471, 0.0412, 0.5501], ["O", 0.4359, 0.2628, 0.8727], ["Sm", 0.9212, 0.6449, 0.5099], ["O", 0.5863, 0.8711, 0.6302], ["N", 0.6831, 0.3173, 0.4915], ["O", 0.6161, 0.1576, 0.9695], ["O", 0.8132, 0.339, 0.5835], ["Sm", 0.5571, 0.0346, 0.5888], ["Sm", 0.4942, 0.2425, 0.4996], ["Sm", 0.9813, 0.7347, 0.6624], ["Sm", 0.6837, 0.0554, 0.7858], ["O", 0.3316, 0.3213, 0.4704], ["O", 0.4817, 0.9977, 0.8024], ["Sm", 0.316, 0.4781, 0.5112], ["Sm", 0.8016, 0.464, 0.6428], ["Sm", 0.2253, 0.6934, 0.8262], ["O", 0.3037, 0.8036, 0.8731], ["O", 0.3814, 0.0829, 0.6162], ["N", 0.4607, 0.3561, 0.9536], ["N", 0.3501, 0.2871, 0.7719], ["Sm", 0.0243, 0.5247, 0.9249], ["O", 0.0793, 0.7823, 0.7952], ["O", 0.6728, 0.1572, 0.8518], ["N", 0.4503, 0.3732, 0.5472], ["O", 0.0867, 0.2746, 0.5429], ["O", 0.9443, 0.3408, 0.7638], ["O", 0.3772, 0.4742, 0.8301], ["O", 0.6331, 0.8602, 0.7642], ["Sm", 0.7572, 0.0111, 0.5028], ["O", 0.8252, 0.6287, 0.8052], ["O", 0.6259, 0.4667, 0.8024], ["Sm", 0.0306, 0.9504, 0.7603], ["Sm", 0.8028, 0.7964, 0.932], ["O", 0.0499, 0.1891, 0.9599], ["Sm", 0.348, 0.4212, 0.8997], ["O", 0.5569, 0.724, 0.8353], ["Al", 0.7688, 0.1993, 0.6033], ["O", 0.6322, 0.1796, 0.6298], ["Sm", 0.2999, 0.9655, 0.5129], ["N", 0.6172, 0.724, 0.9485], ["Al", 0.5079, 0.8415, 0.7991], ["Sm", 0.4758, 0.5875, 0.7814], ["O", 0.8137, 0.5759, 0.5549], ["Sm", 0.7608, 0.4046, 0.7542], ["O", 0.6366, 0.2329, 0.764], ["Sm", 0.5781, 0.2126, 0.6969], ["O", 0.733, 0.1153, 0.5594], ["Sm", 0.5948, 0.2525, 0.9087], ["N", 0.4101, 0.878, 0.461], ["N", 0.8204, 1.0, 0.9448], ["O", 0.122, 0.8678, 0.6293], ["Sm", 0.5656, 0.5263, 0.9524], ["O", 0.1644, 0.3919, 0.9179], ["O", 0.424, 0.3353, 0.6813], ["Sm", 0.4439, 0.3821, 0.6129], ["N", 0.9264, 0.1191, 0.4978], ["Sm", 0.0435, 0.4978, 0.7441], ["Sm", 0.269, 0.9878, 0.6618], ["Sm", 0.8603, 0.3013, 0.5182], ["Al", 0.0784, 0.1424, 0.5137], ["Sm", 0.5181, 0.3024, 0.8141], ["O", 0.3325, 0.8116, 0.5569], ["O", 0.9285, 0.4555, 0.4799], ["Sm", 0.6292, 0.4919, 0.5454], ["Sm", 0.2529, 0.1886, 0.5833], ["O", 0.3738, 0.8142, 0.6713], ["N", 0.6844, 0.3849, 0.6929], ["O", 0.122, 0.6382, 0.7018], ["O", 0.9799, 0.0912, 0.7123], ["Sm", 0.0639, 0.4434, 0.5792], ["Sm", 0.4446, 0.7432, 0.6088], ["O", 0.3897, 0.5688, 0.6343], ["O", 0.8904, 0.1402, 0.6317], ["Sm", 0.1424, 0.7364, 0.5699]]}, "structure_after_r2scan": {"lattice_angstrom": [[11.336, 0.0, 0.0], [0.0, 11.336, 0.0], [0.0, 0.0, 32.566]], "sites_fractional": [["Ga", 0.9923, 0.017, 0.4398], ["Ga", 0.23, 0.2167, 0.4378], ["Ga", 0.986, 0.463, 0.4305], ["Ga", 0.3019, 0.7922, 0.4203], ["Ga", 0.5048, 0.9822, 0.4282], ["Ga", 0.6923, 0.2144, 0.4408], ["Ga", 0.4974, 0.4997, 0.4391], ["Ga", 0.7787, 0.7799, 0.4262], ["As", 0.1276, 0.3581, 0.3915], ["As", 0.3787, 0.1246, 0.3913], ["As", 0.124, 0.8811, 0.3937], ["As", 0.378, 0.6167, 0.3899], ["As", 0.6155, 0.3711, 0.3939], ["As", 0.8627, 0.1316, 0.3936], ["As", 0.6326, 0.8713, 0.3838], ["As", 0.8829, 0.6188, 0.3914], ["Ga", 0.9909, 0.2446, 0.3478], ["Ga", 0.2501, 0.0007, 0.3485], ["Ga", 0.0076, 0.7517, 0.3486], ["Ga", 0.246, 0.4963, 0.3476], ["Ga", 0.4974, 0.2507, 0.3474], ["Ga", 0.7558, 0.0068, 0.346], ["Ga", 0.4996, 0.7452, 0.3456], ["Ga", 0.7464, 0.4958, 0.3491], ["As", 0.125, 0.125, 0.3046], ["As", 0.375, 0.375, 0.3046], ["As", 0.125, 0.625, 0.3046], ["As", 0.375, 0.875, 0.3046], ["As", 0.625, 0.125, 0.3046], ["As", 0.875, 0.375, 0.3046], ["As", 0.625, 0.625, 0.3046], ["As", 0.875, 0.875, 0.3046], ["Ga", 0.0, 0.0, 0.2611], ["Ga", 0.25, 0.25, 0.2611], ["Ga", 0.0, 0.5, 0.2611], ["Ga", 0.25, 0.75, 0.2611], ["Ga", 0.5, 0.0, 0.2611], ["Ga", 0.75, 0.25, 0.2611], ["Ga", 0.5, 0.5, 0.2611], ["Ga", 0.75, 0.75, 0.2611], ["As", 0.125, 0.375, 0.2176], ["As", 0.375, 0.125, 0.2176], ["As", 0.125, 0.875, 0.2176], ["As", 0.375, 0.625, 0.2176], ["As", 0.625, 0.375, 0.2176], ["As", 0.875, 0.125, 0.2176], ["As", 0.625, 0.875, 0.2176], ["As", 0.875, 0.625, 0.2176], ["Ga", 0.0, 0.25, 0.1741], ["Ga", 0.25, 0.0, 0.1741], ["Ga", 0.0, 0.75, 0.1741], ["Ga", 0.25, 0.5, 0.1741], ["Ga", 0.5, 0.25, 0.1741], ["Ga", 0.75, 0.0, 0.1741], ["Ga", 0.5, 0.75, 0.1741], ["Ga", 0.75, 0.5, 0.1741], ["As", 0.125, 0.125, 0.1305], ["As", 0.375, 0.375, 0.1305], ["As", 0.125, 0.625, 0.1305], ["As", 0.375, 0.875, 0.1305], ["As", 0.625, 0.125, 0.1305], ["As", 0.875, 0.375, 0.1305], ["As", 0.625, 0.625, 0.1305], ["As", 0.875, 0.875, 0.1305], ["Ga", 0.9989, 0.0019, 0.0868], ["Ga", 0.2477, 0.2481, 0.0868], ["Ga", 0.0016, 0.5003, 0.0881], ["Ga", 0.256, 0.7483, 0.0872], ["Ga", 0.4954, 0.0037, 0.0863], ["Ga", 0.7493, 0.2507, 0.0892], ["Ga", 0.4985, 0.5042, 0.0881], ["Ga", 0.7422, 0.7604, 0.087], ["As", 0.1242, 0.3737, 0.0446], ["As", 0.3638, 0.1195, 0.0414], ["As", 0.1369, 0.8797, 0.0435], ["As", 0.3908, 0.6332, 0.0417], ["As", 0.6257, 0.3786, 0.0465], ["As", 0.8714, 0.1349, 0.0439], ["As", 0.6261, 0.892, 0.0424], ["As", 0.8763, 0.6371, 0.046], ["Ga", 0.9767, 0.284, 0.9981], ["Ga", 0.2881, 0.9722, 0.989], ["Ga", 0.0368, 0.7206, 0.005], ["Ga", 0.2311, 0.5269, 0.0098], ["Ga", 0.4894, 0.2552, 0.0051], ["Ga", 0.7179, 0.0428, 0.9952], ["Ga", 0.5031, 0.7844, 0.9944], ["Ga", 0.7968, 0.4676, 0.0131], ["Sm", 0.7412, 0.7494, 0.5879], ["Sm", 0.157, 0.1836, 0.9033], ["Al", 0.2519, 0.3725, 0.8087], ["O", 0.1751, 0.5012, 0.7918], ["Sm", 0.2495, 0.725, 0.7191], ["O", 0.5644, 0.6596, 0.5649], ["O", 0.1994, 0.3944, 0.5861], ["O", 0.0917, 0.6586, 0.8826], ["O", 0.3429, 0.5223, 0.7239], ["O", 0.4053, 0.602, 0.9206], ["N", 0.7783, 0.8391, 0.8722], ["O", 0.8985, 0.8697, 0.4498], ["O", 0.6369, 0.0272, 0.7166], ["Sm", 0.9943, 0.0048, 0.9756], ["Sm", 0.5061, 0.5083, 0.6779], ["Al", 0.3004, 0.3678, 0.7241], ["Sm", 0.5193, 0.8651, 0.7037], ["O", 0.5671, 0.6474, 0.7208], ["O", 0.7176, 0.7436, 0.478], ["O", 0.9889, 0.1275, 0.8764], ["Sm", 0.3077, 0.0053, 0.7752], ["N", 0.3798, 0.8563, 0.9647], ["Sm", 0.753, 0.6872, 0.7441], ["N", 0.3656, 0.7687, 0.7751], ["Sm", 0.0049, 0.1856, 0.8095], ["O", 0.1759, 0.9093, 0.7238], ["O", 0.1288, 0.048, 0.7941], ["O", 0.4018, 0.0728, 0.5343], ["Sm", 0.1802, 0.4889, 0.6488], ["O", 0.6028, 0.4573, 0.6156], ["O", 0.0649, 0.6161, 0.6104], ["O", 0.3922, 0.0269, 0.7137], ["O", 0.917, 0.8177, 0.5445], ["O", 0.61, 0.0739, 0.4592], ["Sm", 0.4759, 0.7813, 0.9017], ["Sm", 0.8023, 0.0003, 0.6815], ["Sm", 0.9219, 0.7184, 0.8469], ["N", 0.1592, 0.0874, 0.4634], ["O", 0.124, 0.1333, 0.6335], ["Sm", 0.8125, 0.0374, 0.8796], ["O", 0.8507, 0.8868, 0.6275], ["Sm", 0.0148, 0.2322, 0.6814], ["Sm", 0.1934, 0.7805, 0.9303], ["O", 0.9822, 0.3987, 0.642], ["O", 0.1612, 0.2817, 0.8377], ["N", 0.1362, 0.6152, 0.976], ["O", 0.5993, 0.4191, 0.8969], ["O", 0.8649, 0.0295, 0.804], ["Sm", 0.5309, 0.7454, 0.5022], ["N", 0.0971, 0.5886, 0.5225], ["N", 0.8849, 0.4014, 0.9736], ["O", 0.7945, 0.6465, 0.6435], ["O", 0.868, 0.8274, 0.7163], ["Sm", 0.6792, 0.5662, 0.856], ["Sm", 0.9802, 0.0112, 0.597], ["O", 0.9918, 0.8032, 0.9569], ["N", 0.4787, 0.5433, 0.4919], ["O", 0.6257, 0.8879, 0.5427], ["O", 0.1507, 0.3678, 0.7089], ["O", 0.843, 0.5976, 0.8975], ["O", 0.8367, 0.5207, 0.7183], ["O", 0.1794, 0.991, 0.9446], ["O", 0.1298, 0.0285, 0.5471], ["O", 0.3943, 0.2355, 0.8817], ["Sm", 0.9056, 0.6474, 0.4987], ["O", 0.5703, 0.856, 0.6327], ["N", 0.6652, 0.2981, 0.4905], ["O", 0.6004, 0.1482, 0.9799], ["O", 0.8027, 0.333, 0.5794], ["Sm", 0.5354, 0.0104, 0.5873], ["Sm", 0.4733, 0.2267, 0.497], ["Sm", 0.9669, 0.7364, 0.6591], ["Sm", 0.6695, 0.0266, 0.7914], ["O", 0.3024, 0.3196, 0.4751], ["O", 0.4786, 0.97, 0.8148], ["Sm", 0.2925, 0.4648, 0.5225], ["Sm", 0.7858, 0.4522, 0.6493], ["Sm", 0.2142, 0.6803, 0.828], ["O", 0.2972, 0.8029, 0.8733], ["O", 0.3761, 0.101, 0.6201], ["N", 0.4349, 0.35, 0.9627], ["N", 0.3522, 0.2881, 0.7702], ["Sm", 0.0108, 0.5129, 0.9284], ["O", 0.06, 0.7492, 0.7935], ["O", 0.6516, 0.1469, 0.8586], ["N", 0.437, 0.3348, 0.5537], ["O", 0.059, 0.256, 0.5377], ["O", 0.9358, 0.3158, 0.7587], ["O", 0.3665, 0.4572, 0.8344], ["O", 0.6234, 0.8344, 0.7694], ["Sm", 0.7902, 0.9494, 0.5063], ["O", 0.8157, 0.6046, 0.804], ["O", 0.6098, 0.4549, 0.8013], ["Sm", 0.0041, 0.9251, 0.7605], ["Sm", 0.7912, 0.7821, 0.9379], ["O", 0.052, 0.1868, 0.9629], ["Sm", 0.3324, 0.4215, 0.9047], ["O", 0.532, 0.6987, 0.8364], ["Al", 0.7734, 0.1907, 0.599], ["O", 0.6306, 0.1604, 0.6161], ["Sm", 0.2824, 0.9535, 0.5056], ["N", 0.6066, 0.715, 0.955], ["Al", 0.4985, 0.8197, 0.8026], ["Sm", 0.4545, 0.5686, 0.7798], ["O", 0.8118, 0.5736, 0.5514], ["Sm", 0.7411, 0.3724, 0.755], ["O", 0.6196, 0.2116, 0.7731], ["Sm", 0.5177, 0.1962, 0.7149], ["O", 0.8052, 0.0892, 0.5601], ["Sm", 0.5628, 0.2259, 0.9166], ["N", 0.4072, 0.8665, 0.4557], ["N", 0.8045, 0.9911, 0.9502], ["O", 0.1013, 0.8697, 0.627], ["Sm", 0.5533, 0.5181, 0.957], ["O", 0.1476, 0.3802, 0.9179], ["O", 0.3799, 0.3289, 0.6789], ["Sm", 0.4858, 0.2951, 0.6184], ["N", 0.9229, 0.0941, 0.4866], ["Sm", 0.0233, 0.4949, 0.7473], ["Sm", 0.2454, 0.9871, 0.6625], ["Sm", 0.8514, 0.268, 0.5129], ["Al", 0.0671, 0.1249, 0.5081], ["Sm", 0.5045, 0.289, 0.8236], ["O", 0.3162, 0.7986, 0.5516], ["O", 0.9135, 0.4403, 0.4781], ["Sm", 0.6232, 0.4682, 0.5458], ["Sm", 0.2358, 0.196, 0.5782], ["O", 0.3502, 0.8105, 0.6682], ["N", 0.6408, 0.3543, 0.6951], ["O", 0.0924, 0.6204, 0.6982], ["O", 0.9548, 0.0708, 0.7147], ["Sm", 0.006, 0.4498, 0.5702], ["Sm", 0.4204, 0.7306, 0.6061], ["O", 0.3581, 0.5687, 0.6334], ["O", 0.8698, 0.1505, 0.6387], ["Sm", 0.1139, 0.7498, 0.5641]]}, "definitions": "The barrier for holes is the channel's valence edge less the insulator's, and that for electrons is the insulator's conduction edge less the channel's. By our own rule, the glass's valence edge passes over one filled level for every 20 anions, which in oxides usually puts it 0.2 to 0.7 eV under the highest, and with nitrogen can put it further. Its conduction edge passes over up to as many empty levels that are spread over fewer than ten atoms.", "run_times": ["r²SCAN and HSE06 on the channel's crystal in our DFT code (8 atoms): 46 s on 16 vCPUs (Intel Xeon).", "melt, quench and vibrations of the glass with PET-MAD, 6 runs (97 atoms): 1,919 to 2,380 s each on 4 vCPUs (AMD EPYC).", "r²SCAN relaxation of the glass in our DFT code, 6 runs (97 atoms): 232 to 1,202 s each on 16 vCPUs (AMD EPYC, Intel Xeon).", "levels of the glass in our DFT code, once with HSE06 and twice with dielectric-dependent PBE0, 6 runs (97 atoms): 254 to 548 s each on 16 vCPUs (AMD EPYC, Intel Xeon).", "melt and quench of the insulator on the channel with PET-MAD, 10 runs (224 atoms): 637 to 1,278 s each on 16 vCPUs (AMD EPYC, Intel Xeon).", "r²SCAN relaxation of the stack in our DFT code, 10 runs (224 atoms): 346 to 1,030 s each on 16 vCPUs (AMD EPYC, Intel Xeon)."]}